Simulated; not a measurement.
{"formula": "W5Mo", "space_group": "Cmmm", "property": "orbital make-up of the electronic states", "method": {"name": "r²SCAN, with Löwdin's projections of the states", "program": "our DFT code", "known_error": "In our tests on 61 crystals, our DFT code and VASP agreed within 0.05 eV on a centre and 1 point on a share nine times in ten, but another choice of orbitals often changes a share by 10 to 60% of itself, and typically moves a centre by 0.1 eV, or by 0.3 for an early metal's d and 0.7 for a metal's p."}, "notes": ["Our DFT code projects the states on free atoms' orbitals, made orthogonal by Löwdin's method, and our own script averages over energy, so counts and shares are approximate.", "A shell's centre is the mean energy of the middle 80% of its filled states, over all its element's atoms, and its marks are the means around their 10% and 90% points. Its count includes its share of the bonds, so a formally empty shell has one too.", "Energies are from the Fermi level, and states are counted down to −17 eV. A shell may have gaps between its marks, so its centre is a mean and needn't be a level. Weight in a distant band can pull a mark far out, and the centre too.", "Densities of states are of both spins, and are converged to about 5%, except beside narrow peaks and in dips. Those at the Fermi level are averaged over about 0.1 eV, so beside a steep edge they take in its tail.", "The rest of the states lies in shells that aren't named, such as most elements' outer s, or in no orbital, as between the atoms. Most metals' empty p shells aren't projected on, so their neighbours' counts and shares take in part of that weight.", "These states are calculated without spin–orbit coupling, which would split W 5d."], "values": {"filled_shells": {"W 5d": {"electrons_per_atom": 4.9, "centre_eV": -3.22, "lower_mark_eV": -5.4, "upper_mark_eV": -1.3}, "Mo 4d": {"electrons_per_atom": 5.2, "centre_eV": -3.12, "lower_mark_eV": -5.3, "upper_mark_eV": -1.2}}, "states_at_the_fermi_level_per_eV_per_atom": 0.43, "mean_states_per_eV_per_atom_in_ranges_from_the_fermi_level": {"−1.5 to 0 eV": 0.46, "−0.3 to 0 eV": 0.4, "0 to 0.3 eV": 0.45, "0 to 1.5 eV": 0.69}, "shares_at_the_fermi_level_percent": {"W 5d": 67, "Mo 4d": 18, "the rest": 15}, "states_at_the_fermi_level_per_eV_per_atom_of_its_element": {"W 5d": 0.35, "Mo 4d": 0.47}}, "structure": {"cell": {"a": 4.478, "b": 13.426, "c": 3.167}, "sites": [["W", "2a", 0, 0, 0], ["W", "4i", 0, 0.3336, 0], ["W", "4j", 0, 0.1667, 0.5], ["Mo", "2c", 0.5, 0, 0.5]], "relaxed_in": "r²SCAN", "starting_structure": "a calculated one from the Alexandria database"}, "ground_state": {"method": "r²SCAN", "program": "our DFT code", "energy_above_hull_meV_per_atom": 2, "magnetic_order": "none"}, "notes_on_the_results": {"notes": ["Within 1.5 eV of the Fermi level the density of states, per eV and atom and averaged over about 0.1 eV, is highest (0.97) at the lower end of that range. Within 1.5 eV of the Fermi level it is lowest (0.35) at −0.55 eV."]}, "run_times": {"this_property": ["Our DFT code, r²SCAN single point with density of states (6 atoms, 891 k-points, 5,376-point k-mesh for the density of states): 23 s on 16 vCPUs (AMD EPYC)."]}}